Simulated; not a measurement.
{"property": "adsorption energy", "adsorbate": "Zr(NMe2)4", "adsorbate_name": "tetrakis(dimethylamido)zirconium", "adsorbate_formula": "C8H24N4Zr", "surface": "bare Ir(111)", "series": ["Adsorption of compounds of Zr on bare Ir(111), changing the ligands", "Adsorption of the compounds M(NMe2)4 on bare Ir(111), changing the central atom M", "Adsorption of Zr(NMe2)4 on the close-packed faces of bare metals, changing the metal"], "definition": "The energy of the slab with one adsorbate, less those of the relaxed clean slab and the free adsorbate, so that a negative one means binding. It has no zero-point, thermal or spin–orbit term.", "method": "Plane-wave PAW DFT, with a dipole correction and Gaussian smearing of 0.2 eV, extrapolated to none. r²SCAN+rVV10 relaxed the slabs at a cutoff of 570 eV with a shifted 2×2 mesh, and their energies are single points with a shifted 3×3 mesh. rev-vdW-DF2 and vdW-DF2 each relaxed the lowest structure and its references again, with no search of its own (so a looser form may be lower in it) and with the slab scaled to its own lattice, at 510 eV (570 for vdW-DF2). The free adsorbate is in a box, at Γ with 0.01 eV of smearing, relaxed from a conformer that the learned potential OrbMol chose. The DFT code's cutoffs are the middle of a smooth edge, and its single points have its search for lower electronic states. The slab's runs have no spin.", "slab": "The slab was cut from the bulk crystal, with 4 atomic layers. The lowest 2 are held at the bulk's places. Its cell has 64 Ir, and one adsorbate on one side, which is 0.98 per nm².", "search": "The learned potential PET-MAD with D3 and another learned potential proposed poses from 240 starts and 48 further moves. DFT took a few steps in 10 trials, and went on to relax 2. The search was for the whole molecule, and didn't look for its reactions, whose products may lie much lower. Starts were put in contact, so a barrier may lie between the gas and a structure here.", "known_errors": "Against 16 measured energies of NH₃ and small organic molecules on Cu, Ag, Au and Pt, r²SCAN+rVV10 failed our check. It missed them by 0.22 eV on average (31% of their mean), always binding too strongly, and changes between like cases by 0.22 eV (42%). The other methods' errors in the energies were 11% in rev-vdW-DF2, 34% in vdW-DF2 and 55% in RPBE (4 cases). None of those adsorbates had Zr. Against the RPA on its own structures, on Cu, Ru, Mo and TiN, r²SCAN+rVV10 bound molecules more strongly by 0.42 eV on average (44%, in 38 cases), and atoms and radicals by 0.45 eV (12%, in 17). rev-vdW-DF2 did so by 21% and 13%. In 70 random cases, two searches that were at least as thorough as this one differed by over 0.05 eV in five (by up to 1.2 eV, or about 50%), and in a sixth only one of them found a minimum with the molecule whole. So a lower structure is missed in a few per cent or more. In 25 cases, 1.3 to 2 times the area moved the energy by 0.02 eV on average (1%), and 0.19 at most. On ten metallic faces two more held layers moved CO's and O's energies by 0.06 eV on average (2%), and by 0.13 at most. ", "adsorption_energy_eV": {"r²SCAN+rVV10": -4.2, "rev-vdW-DF2": -3.51, "vdW-DF2": -2.29}, "agreement": "The 3 functionals agree on the sign. They span 1.91 eV, or 45% of r²SCAN+rVV10's value.", "log10_of_the_desorption_rate_per_s": {"about": "Only an estimate, which takes the binding energy for the barrier. Its prefactor of 1e16 per second is assumed, and could be off by two or three powers of ten. Each 0.1 eV of error in the energy is about another, and r²SCAN+rVV10 mostly binds too strongly, so the true rate is probably higher, and may lie outside the range. A reaction may come first.", "150 °C": {"r²SCAN+rVV10": -34, "range_over_the_functionals": [-34, -11]}, "300 °C": {"r²SCAN+rVV10": -21, "range_over_the_functionals": [-21, -4]}}, "in_r²SCAN+rVV10": {"geometry": {"about": "A bond here is a distance within 0.4 Å of the sum of two covalent radii, or 0.3 Å with H.", "binding": "Its Zr is bonded to 2 Ir of the surface; 2 of its N are each bonded to 1 Ir of the surface.", "bonds_to_the_surface": {"adsorbate Zr (which had bonds to 4 N) to surface Ir": {"ang": [2.87, 2.87], "bond_index_ICOBI": [0.36, 0.35]}, "adsorbate N (which had bonds to 2 C and 1 Zr) to surface Ir": {"ang": [2.12, 2.12], "bond_index_ICOBI": [0.5, 0.5]}}, "height_of_its_lowest_N_over_the_outermost_Ir_ang": 2.28, "its_most_changed_bonds_free_and_adsorbed_ang": {"Zr–N": [[2.058, 2.381], [2.058, 2.376], [2.058, 2.068], [2.059, 2.067]], "C–N": [[1.443, 1.466], [1.443, 1.465], [1.448, 1.465], [1.448, 1.465]]}, "largest_move_in_the_slab_but_for_H_ang": {"Ir": 0.18}, "shortest_distance_to_its_periodic_images_ang": 3.22}, "parts_of_the_energy_eV": {"straining_the_slab": 0.4, "straining_the_adsorbate": 2.85, "between_its_periodic_images_without_the_slab": -0.07, "joining_the_two_in_those_shapes": -7.38}, "rVV10's_term_within_the_whole_eV": -1.52, "bader_charges_e": {"net_on_the_adsorbate's_atoms": 0.4, "at_its_closest_bonds_before_and_after": {"adsorbate Zr (which had bonds to 4 N)": [2.36, 2.3], "adsorbate N (which had bonds to 2 C and 1 Zr)": [-1.26, -1.1], "surface Ir": [-0.07, -0.32]}}, "dipole_of_the_free_adsorbate_debye": 0.03, "work_function_clean_and_covered_eV": [5.63, 3.89], "d_band_centre_of_the_clean_site_from_the_fermi_level_eV": {"Ir": -2.32}, "other_relaxed_structures": [{"binding": "Its Zr is bonded to 1 Ir of the surface; 3 of its N are each bonded to 1 Ir of the surface.", "closest_bonds": ["adsorbate Zr (which had bonds to 4 N) to surface Ir, 2.83 Å", "adsorbate N (which had bonds to 2 C and 1 Zr) to surface Ir, 2.20 Å"], "energy_from_the_same_zero_eV": -4.04}], "structure": {"about": "In Å, from the slab's nearest atom, with z along the outward normal.", "cell_ang": [[10.844, 0.0, 0.0], [-5.422, 9.391, 0.0], [0.0, 0.0, 31.0]], "adsorbate": ["Zr 2.05 -1.18 2.34", "C 5.27 -1.70 2.67", "N 4.09 -2.37 2.12", "C 4.08 -3.72 2.69", "H 6.20 -2.18 2.33", "H 5.30 -0.65 2.37", "H 5.24 -1.75 3.77", "H 5.00 -4.27 2.43", "H 3.23 -4.30 2.32", "H 4.01 -3.66 3.79", "C 3.34 1.62 3.34", "N 2.94 0.25 3.55", "C 3.36 -0.19 4.87", "H 4.44 1.72 3.41", "H 3.05 1.98 2.35", "H 2.90 2.29 4.10", "H 3.20 -1.27 5.01", "H 2.82 0.33 5.67", "H 4.43 0.00 5.02", "C 0.02 1.36 2.69", "N 0.00 0.01 2.12", "C -1.17 -0.68 2.67", "H 0.86 1.93 2.32", "H 0.09 1.29 3.78", "H -0.91 1.91 2.43", "H -1.14 -0.63 3.77", "H -2.10 -0.19 2.34", "H -1.19 -1.73 2.36", "C 0.76 -3.97 3.34", "N 1.17 -2.60 3.55", "C 0.75 -2.17 4.87", "H 1.04 -4.32 2.34", "H 1.21 -4.65 4.08", "H -0.34 -4.08 3.42", "H 1.30 -2.70 5.67", "H 0.91 -1.09 5.02", "H -0.32 -2.36 5.03"], "nearest_atoms_of_the_slab": ["Ir 0.00 0.00 0.00", "Ir 4.08 -2.36 0.00", "Ir 6.80 -2.37 -0.19", "Ir 1.38 2.36 -0.20", "Ir 2.71 -4.72 -0.20", "Ir -2.72 -0.01 -0.19", "Ir -1.35 -2.37 -0.19", "Ir 5.44 0.01 -0.19", "Ir -1.36 2.36 -0.19", "Ir 5.45 -4.71 -0.19", "Ir 0.01 -4.71 -0.19", "Ir 4.08 2.34 -0.19", "Ir 2.74 0.02 -0.16", "Ir 1.35 -2.39 -0.16", "Ir 2.73 4.69 -0.18", "Ir 1.36 -7.05 -0.18"]}}, "as_the_other_functionals_relaxed_it": {"rev-vdW-DF2": {"lattice_longer_by_percent": 0.6, "bond_from_its_Zr_to_Ir_ang": 2.88}, "vdW-DF2": {"lattice_longer_by_percent": 4.0, "bond_from_its_Zr_to_Ir_ang": 3.0}}, "orbital_levels_from_the_vacuum_eV": {"about": "An empty level within 1.2 eV of the vacuum is left out.", "r²SCAN+rVV10": {"free_adsorbate": {"highest_filled": -4.71}}}, "runs_below": "They are those on the slab with its adsorbate, and any that ran out of memory. The references' had like inputs, and are left out with their warnings. The first steps were stopped after six on purpose, which the DFT code can call a failure.", "run_times": ["run in the DFT code that needed more memory, 2 runs: 66 to 763 s each on 8 vCPUs (AMD EPYC).", "relaxations with a learned potential, and not DFT (101 atoms): 52 s on one shared H100.", "search for poses with the learned potential PET-MAD-S 1.6.0 and D3 (101 atoms): 1,305 s on 16 vCPUs (Intel Xeon).", "r²SCAN+rVV10 first steps from several poses in the DFT code, 3 runs (101 atoms): 560 to 3,355 s each on 8 vCPUs (AMD EPYC, Intel Xeon).", "r²SCAN+rVV10 relaxation (101 atoms): 164 s on 8 vCPUs (Intel Xeon).", "r²SCAN+rVV10 single point (101 atoms): 887 s on 16 vCPUs (Intel Xeon).", "r²SCAN+rVV10 single point (101 atoms): 625 s on 8 vCPUs (AMD EPYC).", "rev-vdW-DF2 relaxation (101 atoms): 244 s on 8 vCPUs (AMD EPYC).", "rev-vdW-DF2 single point (101 atoms): 205 s on 16 vCPUs (Intel Xeon).", "vdW-DF2 relaxation (101 atoms): 310 s on 8 vCPUs (AMD EPYC).", "vdW-DF2 single point (101 atoms): 300 s on 16 vCPUs (Intel Xeon)."]}